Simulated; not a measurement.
{"formula": "K2Cd(N3)4", "space_group": "C2/m", "property": "band gap under pressure", "method": {"name": "r²SCAN, from cells of slightly less and more volume with the shape and atoms relaxed, at 0 K", "program": "dft", "known_error": "In our tests of r²SCAN on nine mostly stiff crystals without moments, the gap's dE/d ln V was on average 1.0 eV from the measured one and its dE/dP 7 meV per GPa, though a soft crystal's error per GPa can be many times that."}, "notes": ["The remaining notes are on the crystal's structure and ground state.", "r²SCAN makes azides too stable beside N₂. So an azide can seem stable though the real one would release energy by giving off N₂.", "The gap in r²SCAN is typically 20 to 30% too narrow, by our tests."], "caution": "Some of these results are doubtful; see the notes after them.", "values": {"gap_slope_with_pressure_meV_per_GPa": null, "gap_slope_with_log_volume_eV": null, "least_direct_gap_slope_with_log_volume_eV": null, "hydrostatic_bulk_modulus_GPa": 17.5}, "structure": {"cell": {"a": 14.357, "b": 3.804, "c": 8.775, "beta": 93.16}, "sites": [["K", "4i", 0.346, 0, 0.3263], ["Cd", "2a", 0, 0, 0], ["N", "4i", 0.0022, 0, 0.7345], ["N", "4i", 0.0676, 0, 0.3447], ["N", "4i", 0.1347, 0, 0.4255], ["N", "4i", 0.2541, 0, 0.851], ["N", "4i", 0.3256, 0, 0.9178], ["N", "4i", 0.3987, 0, 0.9894]], "relaxed_in": "r²SCAN", "starting_structure": "a calculated one from the Materials Project"}, "ground_state": {"method": "r²SCAN", "program": "dft", "energy_above_hull_meV_per_atom": 208, "band_gap_eV": 3.31, "magnetic_order": "none"}, "notes_on_the_results": {"notes": ["With 2% less and more volume (steps of 0.02 in ln V), and the shape and atoms relaxed, the pressure changes by +0.39 and −0.32 GPa, which is a bulk modulus of 17.5 GPa. Each 1% of volume changes a by 0.21%, b by 0.13% and c by 0.66%, and the angles too.", "The r²SCAN gap changes by −17 meV when squeezed and by +31 meV when stretched. Those make no single slope. The squeezed side alone gives a dE/d ln V of 0.83 eV and the stretched side 1.55, and neither counts as a result.", "The least direct gap changes by −19 meV when squeezed and by +33 meV when stretched. Those make no single slope. The squeezed side alone gives a dE/d ln V of 0.97 eV and the stretched side 1.65, and neither counts as a result.", "Its elastic constants didn't settle whether the structure is mechanically stable, and these results are for it with its symmetry kept."]}, "run_times": {"this_property": ["r²SCAN relaxation in a fixed cell, 9 runs (15 atoms, 200 k-points): from 10 s (1 step) to 22 s (6 steps) on 16 vCPUs (AMD EPYC), summing to 2.6 min.", "r²SCAN single point with band energies, 3 runs (15 atoms, bands at 33 k-points): from 13 s to 14 s (both of those: 40 k-points) on 4 vCPUs (AMD EPYC), summing to 41 s.", "Together these used 44 vCPU-minutes."]}}